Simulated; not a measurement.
{"formula": "Ba6NpO8", "space_group": "Fm-3m", "property": "effective masses", "method": {"name": "r²SCAN without spin–orbit coupling or phonons, as the bare bands' conductivity masses, averaged over each edge's carriers at 300 K", "program": "The DFT code and BoltzTraP2 26.3.1"}, "notes": ["The distance to the next band is the least at one k-point, among the states within 0.1 eV of the edge.", "The masses are averaged over magnetic domains.", "The moments are held in their order, which a real crystal may have lost at 300 K. Another order, even of nearly the same energy, can halve or double a heavy mass.", "In reality an actinide's 5f bands are much changed by spin–orbit coupling and by correlation, which are left out, so the figures for any edge that is made of them are only a rough guide.", "The remaining notes are on the crystal's structure and ground state.", "A partly filled 5f shell has several states in r²SCAN, and a calculation can end in one that is up to 0.1 eV per atom above the lowest, with another gap and another ranking of the magnetic orders.", "The ground state's moments on neptunium are the spins alone, without the orbital moments that spin–orbit coupling brings. The real moments on neptunium, and their order, may be quite different, or they may vanish.", "r²SCAN puts the filled 5f levels of neptunium too high and the empty ones too low, so the real gap may be much wider than r²SCAN's, as it was by 1.5 to 2 eV in our tests of three dioxides.", "r²SCAN can choose the wrong magnetic order, or give one to a crystal that really has none."], "caution": "Some of these results are doubtful; see the notes after them.", "values": {"electron_mass_mₑ": 0.8, "electron_density_of_states_mass_mₑ": 1.6, "effective_density_of_conduction_states_at_300_K_per_cm3": 5e+19, "distance_to_the_next_conduction_band_of_its_spin_eV": 0.0, "hole_mass_mₑ": 26, "hole_density_of_states_mass_mₑ": 15, "effective_density_of_valence_states_at_300_K_per_cm3": 1.4e+21, "distance_to_the_next_valence_band_of_its_spin_eV": 0.0}, "structure": {"cell": {"a": 10.91}, "sites": [["Ba", "24d", 0, 0.25, 0.25], ["Np", "4a", 0, 0, 0], ["O", "8c", 0.25, 0.25, 0.25], ["O", "24e", 0.208, 0, 0]], "relaxed_in": "r²SCAN", "starting_structure": "a calculated one from the Alexandria database"}, "ground_state": {"method": "r²SCAN", "program": "dft", "energy_above_hull_meV_per_atom": 26, "magnetic_order": "antiferromagnetic", "kind_of_order_is_decided_in_this_method": false}, "notes_on_the_results": {"notes": ["Two bands of one spin meet at the conduction bottom, to within 5 meV.", "Two bands of one spin meet at the valence top, to within 5 meV.", "The gap of these bands, 1.02 eV, is well under HSE06's, 2.54, so their edges may be other states than the real ones, or have other shapes.", "The magnetic cell is twice as large as the crystal's primitive cell. That folds the bands, so the next band can be the same one, brought from another wavevector.", "The remaining notes are on the crystal's structure and ground state.", "The magnetic order is undecided, since the states that were compared may fill their orbitals differently.", "Against the structure on which the magnetic orders were first compared, the lowest one's relaxation strains the crystal by up to 1.5%."], "on_the_method": {"known_error": "We have no test on magnets or on bands as narrow as its holes', whose masses depend strongly on the functional, and whose real carriers often hop as small polarons."}}, "run_times": {"this_property": ["r²SCAN single point with band energies, 6 runs (30 atoms, 64 k-points, spin-polarised): from 20 s (bands at 16 k-points) to 3.3 min (bands at 320 k-points) on 16 vCPUs, summing to 14 min.", "BoltzTraP2, band interpolation and Boltzmann transport (30 atoms, 22 bands, 371 irreducible k-points): 10 s on 4 vCPUs (AMD EPYC).", "Together these used 3.6 vCPU-hours."]}}